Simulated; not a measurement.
{"formula": "SrLaO2(O2)", "space_group": "Cm", "property": "refractive index and optical absorption", "method": {"name": "r²SCAN by independent particles, moved to HSE06's gap, without excitons, local fields, phonons or spin–orbit coupling", "program": "our DFT code", "known_error": "We have no test on magnets, and in our tests on 54 other crystals with direct gaps over 1.2 eV, it missed the refractive index measured below the gap by 3% on average."}, "notes": ["The onsets share the error of HSE06's gap. We have no test on such magnets, and in our tests on 44 magnetic insulators of 3d metals HSE06 missed the measured gap by 0.7 eV on average.", "Coordinates of k are in the reciprocal axes of the conventional cell.", "The remaining notes are on the crystal's structure and ground state.", "Where the moments lie on non-metals, the gap in r²SCAN can be far narrower than a hybrid functional's.", "r²SCAN can choose the wrong magnetic order, or give one to a crystal that really has none."], "caution": "Some of these results are doubtful; see the notes after them.", "values": {"refractive_index_at_long_wavelengths": 1.96, "electronic_permittivity": 3.83, "refractive_index_at_589_nm": 2.58, "refractive_index_at_589_nm_by_polarisation": {"at 33° from a": 2.51, "along b": 2.57, "at 25° from c": 2.66}, "birefringence_at_long_wavelengths": 0.212, "birefringence_at_589_nm": 0.142, "abbe_number": null, "onset_of_direct_absorption_at_1_per_μm_eV": 2.08, "onset_above_band_gap_eV": 0.32, "onset_of_direct_absorption_at_10_per_μm_eV": 2.16, "direct_absorption_at_589_nm_per_μm": 2.8, "efficiency_of_an_ideal_solar_cell_0.5_μm_thick_by_direct_absorption_percent": 17.0}, "structure": {"cell": {"a": 6.924, "b": 4.14, "c": 7.007, "beta": 97.97}, "sites": [["Sr", "2a", 0, 0, 0], ["La", "2a", 0.3975, 0, 0.418], ["O", "2a", 0.0513, 0, 0.3739], ["O", "2a", 0.3538, 0, 0.0932], ["O", "2a", 0.6332, 0, 0.7701], ["O", "2a", 0.7708, 0, 0.654]], "relaxed_in": "r²SCAN", "starting_structure": "a calculated one from the Alexandria database"}, "ground_state": {"method": "r²SCAN", "program": "our DFT code", "energy_above_hull_meV_per_atom": 90, "magnetic_order": "ferromagnetic", "kind_of_order_is_decided_in_this_method": false}, "repeats": [{"of": "an absorption spectrum", "report": ["Where the record gives no value, any figure that this repeat has for it isn't a value either.", "Optical spectrum by independent particles, in VASP with r²SCAN, on the structure that r²SCAN relaxed in our DFT code, without excitons, local fields, phonons or spin–orbit coupling. It takes from our DFT code what the highest bands add to ε₁. VASP's own direct gap at our DFT code's k-point is 0.70 eV, against 0.69 in our DFT code. VASP's spectrum is moved to the first run's gaps in HSE06, which weren't repeated here. VASP's usual k-meshes left some of the spectrum's values unsettled, so they are all from a denser run.", "It gives: photon energy at which absorption reaches 1 per μm, 2.09 eV; height of the onset of absorption above the band gap, 0.33 eV; spread of the onset of absorption between polarisations, 0.04 eV; refractive index at 589 nm, 2.55; birefringence at 589 nm, 0.160; electronic permittivity by independent particles, 3.86; long-wave birefringence by independent particles, 0.210; limiting solar efficiency of a film 500 nm thick, 16.9%.", "What follows moves so much on a coarser k-mesh that VASP's result doesn't count as converged, and so it is set aside: absorption coefficient at 589 nm, 2.06 per μm (1.48 per μm on the coarser).", "Its Kane energy, 0.06 eV, doesn't describe the edge, since other k-points absorb strongly just above the gap."]}], "notes_on_the_results": {"notes": ["Every transition is moved up by 1.39 eV, which makes the least direct gap 2.08 eV, as in HSE06. The band gap in HSE06 is 1.76 eV, and without phonons nothing is absorbed between the two.", "The transition across r²SCAN's least direct gap, at a point near k = (0.01, 0.35, −0.5), is weak: its Kane energy 2|p|²/m is 0.06 eV, as a mean over polarisations. No transition at that point up to 3.0 eV higher has a mean Kane energy of 1 eV. But absorption is strong just above that gap, so the transition across the least direct gap doesn't describe the edge.", "The polarisations' onsets lie close together: their spread, from where one reaches 1 per μm to where all do, is 0.04 eV.", "Up to 9 eV, the mean ε₂, smoothed, has peaks of 2.6 at 2.5 eV, 3.9 at 7.2 eV and 4.3 at 7.7 eV.", "Light of 589 nm lies above the direct gap, so the index there is the real part of a complex one, which we haven't tested and which can change fast with the wavelength. The mean index doesn't rise from 656 nm to 486, where it is 2.20 and 1.93, so it has no Abbe number.", "Sunlight (AM1.5G) offers 20.8 mA/cm² above the band gap of 1.76 eV, of which a film 500 nm thick on a mirror, with no reflection at its front, absorbs 12.8 by direct transitions. With only the radiative loss of a perfect absorber with that gap, a film's efficiency would be 17.0%. With so indirect a gap a real film also absorbs with a phonon's help, as silicon does, and could be far more efficient. That is as uncertain as the absorption near the edge.", "The shift exceeds the gap that it corrects, so the strength of the absorption near the edge is uncertain. Where that absorption is strong, the index is uncertain too, even at long wavelengths. In a magnet one shift for all transitions is crude, and those within an ion's own shell, which colour many such crystals, are missing. Local fields, which are strong in a molecule or a molecular ion, would lower the index most along its bonds, and can halve the birefringence. r²SCAN misplaces the f levels of La, so the transitions from or to them are unreliable.", "The remaining notes are on the crystal's structure and ground state.", "The magnetic order is undecided, since the lowest states are too close to rank with confidence.", "The gap depends on the order: in r²SCAN and on the same k-points, another state, with opposed spins and no net moment, has a gap that is 0.13 eV wider."]}, "run_times": {"this_property": ["Our DFT code, HSE06 single point with band energies (6 atoms, 75 k-points, bands at 10 k-points, spin-polarised): 20 s on 16 vCPUs (AMD EPYC).", "Our DFT code, r²SCAN single point with independent-particle optics, 2 runs (6 atoms, 384 k-points, spin-polarised): 95 s (1 k-point for the optics, 26 empty bands) and 7.0 min (38 empty bands) on 4 vCPUs (AMD EPYC).", "Together these used 40 vCPU-minutes."]}}